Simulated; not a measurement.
{"material": "amorphous SiO₂/largely crystalline HfO₂ with an oxide layer of 50% Dy and 50% Ra, at 3.6×10¹⁴ cations/cm²", "family": "thinner and thicker dipole layers between amorphous silica and largely crystalline hafnia", "design": {"dopant": "Ra", "codopant": "Dy", "share": 50, "cations": 4}, "added_cations_1e14_per_cm2": {"Dy": 1.81, "Ra": 1.81}, "method": "Learned potentials made this structure. NEP89 quenched the two films, and PET-MAD relaxed them, and then, with every mass set to 25 u, melted the middle of the stack at 5000 K, held it at 3200 K for 4.5 ps, cooled it to 1400 K in 9 ps and then to 100 K, and relaxed it. r²SCAN in our DFT code at 500 eV (PAW, Γ point, dipole correction) then relaxed it for up to 12 steps, towards 0.12 eV/Å. Atoms tagged 0 stayed where the potentials put them, and those tagged 2 moved as one body. The undoped stacks' and crystalline oxides' values were calculated beforehand in our DFT code, with the same PAW files. A threshold shift is the vacuum step of a blank, which is the same stack with a layer of HfO₂, less this stack's. The learned potential is poor for open 4f shells, so it melted Y in place of Dy, and only the DFT relaxation tells the two apart. There Dy is trivalent, with its 4f electrons held in the core, so their levels are left out of the gap. The blank's layer has as many cations as this one. What HSE06 adds to the blank is taken from a blank with eight. No cell was tested for whether bonds still join the silica to the hafnia.", "check_against_measurements": "At this dose the method failed its check. With La, Al and Y, mean shifts from the blank were 0.165 V off, where predicting no shift gives 0.166, though the three came out in the measured order. From the stack with no layer, which wasn't the check's zero, they were 0.05 V off. The measured values were interpolated or scaled from other doses, and the other elements and quantities are unchecked at this one. Measured with Dy alone, in other stacks: about −0.25 V from a 1 nm cap, of which an unknown share reached the interface (Van Elshocht et al., Journal of Vacuum Science and Technology B 27, 209, 2009). No measured shift was compared for Ra.", "limits": "There is no silicon channel, gate metal or fixed charge, and the layer was put at the interface by hand. The potentials have no explicit long-range electrostatics. PET-MAD's energies favour large dipoles more than r²SCAN's do, so it probably exaggerates differences between layers. The slab's free faces can set its gap. The melt's height is fixed by an assumed volume for each oxide, which the added thickness mostly repeats.", "note": "This is one small glass. Its step scatters from glass to glass by 0.6 to 1.2 V, depending on the layer, so only the mean of many is a prediction. A state's shares are as our DFT code divides it among the atoms, and another division would give other shares.", "caution": "Some of these results are doubtful; see the notes after them.", "zero_of_the_shifts": "The blank only adds HfO₂ to HfO₂, which should shift nothing, yet its vacuum step lies 0.21 ± 0.05 V from that of the stack with no layer, for an unknown cause. So the zero of these shifts is unsure by about that much, and those from the blank were mostly more negative than the measured ones.", "threshold_shift_of_all_cells_V": {"mean": -0.518, "standard_error": 0.079, "cells": 128, "mean_from_the_stack_with_no_layer": -0.305}, "r2SCAN": {"vacuum_step_hafnia_less_silica_eV": -0.474, "slab_gap_eV": 4.061, "highest_filled_state_shares": {"O": 0.96, "Si": 0.0, "Hf": 0.04, "Dy": 0.0, "Ra": 0.0}, "lowest_empty_state_shares": {"O": 0.44, "Si": 0.01, "Hf": 0.44, "Dy": 0.1, "Ra": 0.01}, "threshold_shift_V": -0.798, "largest_force_left_eV_per_angstrom": 0.118, "dopants": {"Dy": {"effective_coordination_number": 3.74, "oxygen_bond_angstrom": 2.162, "share_of_its_oxygens_on_Si": 0.67, "share_of_its_oxygens_on_Hf": 0.67}, "Ra": {"effective_coordination_number": 5.61, "oxygen_bond_angstrom": 2.799, "share_of_its_oxygens_on_Si": 0.25, "share_of_its_oxygens_on_Hf": 0.83}}, "Si_O_Si_bridges": 43, "oxygens_on_one_Si": 10, "O_O_bonds": 0}, "structure_from_the_learned_potentials": {"cell_angstrom": [10.5, 10.5, 28.0], "elements": "O Si O O O Si Si Si Si O O Si O O O O Si O O O O O O Si O Si O O O O O Si O O O O Si O O Si O O Si O Si Si O O O Si Si Si Si O Si Si O Si O O O Si Si O O O O O O O O O O Hf O O O Hf Hf Hf O O O Hf O O O O Hf Hf Hf Hf O Hf Hf O O O O O Hf Hf O O O Hf Hf Hf O O O O O O O Hf O O O O O O O Hf O O Hf Hf Hf O O Hf O O O O Hf O O O O O O Hf O O Dy O Ra O O Ra Dy", "tags": "100111011111110000011000110101110111101010111000010100011101000001110001222211122121211111112122112221212221222211121112211212122111221122112212111111111", "positions_angstrom": [[2.183, 10.109, 11.694], [4.524, 10.298, 5.77], [1.972, 4.996, 6.316], [3.349, 0.257, 9.543], [4.954, 6.223, 9.637], [4.415, 3.109, 11.994], [3.104, 3.962, 6.886], [8.706, 4.057, 14.911], [7.012, 8.438, 12.448], [9.409, 0.108, 12.333], [8.448, 7.764, 12.733], [0.784, 3.14, 11.509], [4.108, 1.514, 11.778], [5.257, 8.865, 9.572], [4.598, 0.019, 7.408], [3.506, 0.895, 5.107], [0.924, 6.164, 6.781], [7.426, 4.479, 6.163], [9.435, 8.549, 8.48], [10.312, 4.146, 14.795], [7.13, 9.758, 11.488], [1.912, 10.171, 6.712], [0.801, 6.593, 8.35], [9.848, 1.529, 6.114], [0.444, 2.185, 12.836], [1.945, 8.494, 11.488], [3.828, 8.836, 5.546], [10.177, 3.553, 10.401], [4.62, 3.964, 6.219], [4.454, 3.802, 10.528], [9.59, 6.282, 10.221], [10.374, 7.482, 9.32], [3.237, 8.404, 8.065], [1.402, 7.688, 12.736], [7.889, 4.497, 11.107], [5.908, 7.452, 11.735], [2.858, 0.88, 10.943], [7.57, 10.186, 7.363], [0.956, 10.265, 14.001], [2.565, 8.672, 6.59], [1.049, 4.51, 12.342], [9.697, 3.078, 6.521], [7.435, 3.289, 12.121], [6.437, 8.889, 13.895], [10.364, 0.792, 13.459], [2.15, 1.126, 5.99], [9.974, 0.565, 7.428], [9.91, 5.659, 6.397], [6.497, 2.114, 6.75], [4.717, 4.689, 9.211], [7.138, 0.727, 6.18], [8.249, 0.372, 11.215], [8.919, 4.444, 6.869], [8.658, 4.427, 8.488], [4.135, 9.626, 8.693], [9.084, 4.702, 10.007], [3.37, 7.829, 11.052], [4.86, 7.576, 10.494], [6.092, 4.233, 8.365], [10.492, 8.038, 17.403], [2.488, 2.455, 6.886], [8.942, 10.105, 8.246], [6.124, 3.7, 6.822], [1.508, 7.546, 6.107], [8.492, 1.073, 5.335], [0.801, 8.34, 10.31], [8.794, 0.258, 9.714], [1.852, 2.173, 10.736], [3.309, 4.565, 8.352], [6.03, 0.002, 5.234], [0.724, 1.404, 5.257], [7.688, 1.873, 11.406], [3.642, 2.79, 21.075], [5.392, 3.907, 21.356], [0.145, 5.317, 20.874], [5.385, 5.278, 22.825], [3.671, 10.498, 16.918], [7.326, 0.385, 18.724], [6.887, 4.027, 18.121], [7.145, 1.324, 22.466], [7.143, 0.068, 20.884], [0.565, 0.174, 16.888], [1.891, 0.028, 22.838], [2.086, 0.093, 15.622], [7.139, 8.041, 21.067], [5.658, 9.538, 18.955], [2.155, 4.183, 19.209], [5.33, 7.944, 16.856], [9.051, 6.634, 16.538], [0.184, 4.276, 18.694], [1.492, 6.918, 16.23], [1.782, 3.757, 14.283], [3.63, 5.318, 20.875], [9.492, 1.639, 16.79], [8.896, 3.906, 21.359], [8.889, 5.281, 22.826], [0.444, 2.785, 17.509], [5.139, 6.959, 19.224], [8.897, 0.028, 22.836], [5.392, 0.029, 22.839], [5.39, 9.159, 21.366], [3.988, 5.459, 18.745], [3.639, 0.066, 20.882], [5.271, 3.953, 19.35], [0.144, 2.791, 21.077], [3.636, 6.569, 22.46], [1.893, 3.908, 21.363], [0.042, 9.604, 18.592], [0.144, 0.069, 20.878], [0.138, 8.043, 21.07], [5.396, 2.471, 22.886], [1.885, 7.721, 22.89], [8.776, 3.85, 19.18], [2.782, 6.819, 17.835], [9.31, 0.909, 18.674], [3.644, 1.322, 22.466], [8.238, 3.303, 16.304], [7.706, 5.991, 17.968], [10.332, 7.146, 15.0], [1.895, 2.471, 22.893], [5.39, 7.719, 22.888], [1.971, 9.312, 19.125], [7.826, 0.29, 16.725], [7.137, 6.572, 22.455], [8.236, 3.405, 13.505], [7.135, 5.317, 20.87], [3.779, 8.699, 17.806], [8.89, 9.159, 21.362], [0.144, 1.32, 22.466], [0.156, 5.567, 17.267], [3.444, 3.714, 13.104], [6.744, 7.77, 18.348], [7.146, 2.792, 21.072], [8.886, 7.721, 22.887], [7.836, 8.155, 16.543], [6.48, 2.06, 18.234], [1.888, 9.159, 21.363], [3.638, 8.042, 21.076], [5.223, 4.87, 17.132], [8.081, 5.554, 15.032], [1.889, 5.279, 22.837], [8.894, 2.472, 22.893], [8.542, 8.998, 19.153], [0.138, 6.573, 22.46], [2.595, 8.538, 15.903], [2.369, 5.421, 15.195], [8.136, 9.575, 15.002], [9.396, 1.062, 14.751], [3.467, 1.849, 18.556], [5.903, 3.406, 12.581], [2.226, 2.051, 15.232], [5.186, 6.297, 14.792], [10.206, 6.484, 12.95]]}, "structure_after_r2SCAN": {"cell_angstrom": [10.5, 10.5, 28.0], "elements": "O Si O O O Si Si Si Si O O Si O O O O Si O O O O O O Si O Si O O O O O Si O O O O Si O O Si O O Si O Si Si O O O Si Si Si Si O Si Si O Si O O O Si Si O O O O O O O O O O Hf O O O Hf Hf Hf O O O Hf O O O O Hf Hf Hf Hf O Hf Hf O O O O O Hf Hf O O O Hf Hf Hf O O O O O O O Hf O O O O O O O Hf O O Hf Hf Hf O O Hf O O O O Hf O O O O O O Hf O O Dy O Ra O O Ra Dy", "tags": "100111011111110000011000110101110111101010111000010100011101000001110001222211122121211111112122112221212221222211121112211212122111221122112212111111111", "positions_angstrom": [[2.17, 10.112, 11.642], [4.524, 10.298, 5.77], [1.972, 4.996, 6.316], [3.384, 0.28, 9.537], [4.95, 6.215, 9.654], [4.477, 3.092, 11.988], [3.104, 3.962, 6.886], [8.817, 4.298, 14.932], [7.027, 8.44, 12.452], [9.569, 0.004, 12.325], [8.416, 7.676, 12.667], [0.823, 3.18, 11.491], [4.099, 1.507, 11.804], [5.266, 8.858, 9.55], [4.598, 0.019, 7.408], [3.506, 0.895, 5.107], [0.924, 6.164, 6.781], [7.426, 4.479, 6.163], [9.435, 8.549, 8.48], [10.4, 4.463, 14.639], [7.203, 9.79, 11.536], [1.912, 10.171, 6.712], [0.801, 6.593, 8.35], [9.848, 1.529, 6.114], [0.37, 2.246, 12.778], [1.921, 8.503, 11.452], [3.828, 8.836, 5.546], [10.251, 3.622, 10.357], [4.62, 3.964, 6.219], [4.484, 3.766, 10.512], [9.569, 6.307, 10.187], [10.37, 7.487, 9.317], [3.237, 8.404, 8.065], [1.35, 7.708, 12.687], [7.933, 4.474, 11.103], [5.886, 7.496, 11.734], [2.864, 0.887, 10.938], [7.57, 10.186, 7.363], [1.17, 10.453, 13.985], [2.565, 8.672, 6.59], [1.164, 4.546, 12.291], [9.697, 3.078, 6.521], [7.54, 3.298, 12.173], [6.43, 8.899, 13.887], [10.452, 0.812, 13.439], [2.15, 1.126, 5.99], [9.974, 0.565, 7.428], [9.91, 5.659, 6.397], [6.497, 2.114, 6.75], [4.72, 4.684, 9.218], [7.138, 0.727, 6.18], [8.38, 0.345, 11.26], [8.919, 4.444, 6.869], [8.658, 4.427, 8.488], [4.135, 9.626, 8.693], [9.11, 4.722, 10.0], [3.346, 7.838, 11.006], [4.85, 7.584, 10.492], [6.092, 4.233, 8.365], [10.655, 8.202, 17.503], [2.488, 2.455, 6.886], [8.942, 10.105, 8.246], [6.124, 3.7, 6.822], [1.508, 7.546, 6.107], [8.492, 1.073, 5.335], [0.815, 8.379, 10.245], [8.811, 0.262, 9.715], [1.87, 2.179, 10.729], [3.309, 4.565, 8.352], [6.03, 0.002, 5.234], [0.724, 1.404, 5.257], [7.94, 1.869, 11.558], [3.799, 3.083, 21.144], [5.549, 4.2, 21.425], [0.302, 5.61, 20.943], [5.542, 5.57, 22.894], [3.783, 10.743, 16.926], [7.476, 0.665, 18.815], [7.037, 4.313, 18.246], [7.302, 1.617, 22.534], [7.3, 0.36, 20.952], [0.659, 0.318, 16.874], [2.048, 0.32, 22.906], [2.208, 0.321, 15.645], [7.296, 8.334, 21.135], [5.823, 9.831, 19.015], [2.312, 4.422, 19.248], [5.474, 8.234, 16.887], [9.191, 6.9, 16.608], [0.349, 4.443, 18.692], [1.624, 7.104, 16.233], [1.905, 3.969, 14.244], [3.787, 5.61, 20.943], [9.626, 1.794, 16.772], [9.053, 4.198, 21.428], [9.046, 5.573, 22.895], [0.553, 2.971, 17.492], [5.241, 7.243, 19.246], [9.054, 0.321, 22.904], [5.55, 0.321, 22.908], [5.547, 9.451, 21.435], [4.11, 5.704, 18.799], [3.796, 0.359, 20.951], [5.438, 4.255, 19.438], [0.302, 3.083, 21.146], [3.793, 6.862, 22.528], [2.05, 4.201, 21.431], [0.196, 9.808, 18.628], [0.301, 0.361, 20.947], [0.295, 8.335, 21.138], [5.553, 2.763, 22.954], [2.042, 8.014, 22.958], [8.938, 4.131, 19.241], [2.922, 7.027, 17.828], [9.465, 1.132, 18.668], [3.8, 1.614, 22.534], [8.449, 3.504, 16.311], [7.823, 6.273, 18.016], [10.454, 7.361, 15.049], [2.052, 2.763, 22.962], [5.547, 8.011, 22.956], [2.126, 9.57, 19.17], [7.833, 0.613, 16.782], [7.294, 6.864, 22.524], [8.239, 3.605, 13.584], [7.292, 5.609, 20.939], [3.871, 8.933, 17.792], [9.047, 9.451, 21.431], [0.301, 1.612, 22.535], [0.281, 5.739, 17.264], [3.564, 3.783, 13.096], [6.853, 8.05, 18.4], [7.303, 3.084, 21.141], [9.043, 8.013, 22.955], [8.011, 8.451, 16.622], [6.643, 2.347, 18.346], [2.045, 9.451, 21.432], [3.795, 8.334, 21.144], [5.351, 5.1, 17.211], [8.208, 5.793, 15.09], [2.046, 5.571, 22.905], [9.05, 2.764, 22.961], [8.697, 9.266, 19.228], [0.295, 6.865, 22.528], [2.7, 8.753, 15.941], [2.494, 5.618, 15.167], [7.945, 9.87, 15.086], [9.466, 1.075, 14.726], [3.769, 2.087, 18.646], [5.986, 3.275, 12.532], [2.244, 2.284, 15.229], [5.288, 6.442, 14.875], [10.18, 6.511, 13.086]]}, "notes_on_the_results": {"known_limit": "Where our DFT code holds a lanthanide's 4f shell in the core, it uses pslibrary's PAW files with an added f projector. That projector was set by agreement with VASP, so a repeat in VASP isn't wholly independent. "}, "run_times": ["melt and quench of 2 cells with the learned potential PET-MAD, 64 runs (153 atoms): 2,595 to 5,361 s each on 4 vCPUs (AMD EPYC, Intel Xeon).", "r²SCAN relaxation in our DFT code, 128 runs (153 atoms): 208 to 2,687 s each on 16 vCPUs (AMD EPYC, Intel Xeon).", "HSE06 single point in our DFT code, 4 runs (153 atoms): 413 to 945 s each on 16 vCPUs (AMD EPYC, Intel Xeon)."]}